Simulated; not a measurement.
{"formula": "Hf7B4C4", "space_group": "Immm", "property": "relaxed structure and formation energy", "method": {"name": "r²SCAN", "program": "dft", "known_error": "On alloys and other crystals with few anions or none in our tests, it missed measured formation enthalpies by 0.05 eV per atom and volumes by 1.5% on average. Its competing phases and elements may have used any of our builds. Put on one zero, their energies agreed within 0.13 meV per atom in nine of ten, but about one magnetic run in fifty ended in another state."}, "notes": ["A learned potential took the relaxation's first steps, and DFT finished it. No distortion of lower symmetry was looked for, except any that an order of spins or orbitals brings, so the crystal may be unstable against one.", "The values with spin–orbit coupling rest on a further run, with no atom moved. All the others leave it out.", "The hull is built from a list of measured and predicted phases of these elements, in the same method. Most of those were relaxed by a learned potential and then loosely by DFT, which in a few left the potential's cell as it was.", "In our tests the cohesive energies of 22 transition metals missed by 0.4 eV per atom on average, and a compound carries its elements' errors in proportion.", "The states at the Fermi level are averaged over about 0.1 eV.", "A label such as Hf1 counts that element's sites, in the structure's order.", "Our list of phases has no other structure of this formula, so none was compared."], "structure": {"cell": {"a": 3.225, "b": 3.362, "c": 33.693}, "sites": [["Hf", "2a", 0, 0, 0], ["Hf", "4j", 0.5, 0, 0.0799], ["Hf", "4j", 0.5, 0, 0.2165], ["Hf", "4j", 0.5, 0, 0.3504], ["B", "4i", 0, 0, 0.4728], ["B", "4j", 0.5, 0, 0.4447], ["C", "4j", 0.5, 0, 0.146], ["C", "4j", 0.5, 0, 0.2849]], "relaxed_in": "r²SCAN", "before_relaxation": {"source": "a calculated one, made by putting other elements into a structure from the Materials Project or the Crystallography Open Database and relaxing it with the learned potential PET-OMat", "space_group": "Immm", "cell": {"a": 3.22, "b": 3.368, "c": 33.838}, "sites": [["Hf", "2a", 0, 0, 0], ["Hf", "4j", 0.5, 0, 0.0805], ["Hf", "4j", 0.5, 0, 0.2165], ["Hf", "4j", 0.5, 0, 0.35], ["B", "4i", 0, 0, 0.4725], ["B", "4j", 0.5, 0, 0.4454], ["C", "4j", 0.5, 0, 0.1463], ["C", "4j", 0.5, 0, 0.2848]]}}, "values": {"formation_energy_eV_per_atom": -0.995, "energy_above_hull_meV_per_atom": 45, "cohesive_energy_eV_per_atom": 7.65, "band_gap_eV": 0.0, "states_at_fermi_level_per_eV_per_atom": 0.15, "unenhanced_sommerfeld_coefficient_mJ_per_K2_per_mol_of_atoms": 0.35, "density_g_per_cm3": 12.19, "volume_Å3_per_atom": 12.18, "magnetic_order": "none", "formation_energy_with_spin_orbit_eV_per_atom": -0.996, "band_gap_with_spin_orbit_eV": 0.0, "states_at_fermi_level_with_spin_orbit_per_eV_per_atom": 0.16, "dimensions_of_bonding": 3, "is_polar": false, "nearest_neighbours_Å": {"B–B": 1.83, "Hf–C": 2.21, "Hf–B": 2.44}, "neighbours": {"Hf1": "12 B (8 at 2.50 and 4 at 2.51 Å) and 8 Hf (4 at 3.14, 2 at 3.22 and 2 at 3.36 Å)", "Hf2": "1 C at 2.23 Å, 6 B (2 at 2.44 and 4 at 2.47 Å) and 10 Hf at 3.14 to 3.36 Å", "Hf3": "6 C (1 at 2.30, 4 at 2.33 and 1 at 2.37 Å) and 12 Hf (2 at 3.22, 8 at 3.24 and 2 at 3.36 Å) [HfC₆ octahedron]", "Hf4": "5 C (1 at 2.21 and 4 at 2.33 Å), 1 B at 3.18 Å and 12 Hf at 3.22 to 3.36 Å", "B1": "3 B (1 at 1.83 and 2 at 1.87 Å) and 6 Hf (2 at 2.44 and 4 at 2.50 Å)", "B2": "2 B at 1.87 Å (119° apart) and 6 Hf (4 at 2.47 and 2 at 2.51 Å)", "C1 and C2": "6 Hf at 2.21 to 2.37 Å"}, "lowest_mixture_of_other_formulas": [{"formula": "Hf6C5", "space_group": "C2/m", "share_of_atoms": 0.489, "formation_energy_eV_per_atom": -1.04, "structure_is_from": "Alexandria"}, {"formula": "HfB2", "space_group": "P6/mmm", "share_of_atoms": 0.4, "formation_energy_eV_per_atom": -1.07, "structure_is_from": "the Materials Project"}, {"formula": "Hf3C2", "space_group": "Fddd", "share_of_atoms": 0.111, "formation_energy_eV_per_atom": -0.929, "structure_is_from": "Alexandria"}], "energy_above_that_mixture_meV_per_atom": 45}, "notes_on_the_results": {"notes": ["Through its 1 C, Hf2 shares corners with 5 Hf (Hf–C–Hf 93 to 180°). Through its 6 C, Hf3 shares edges with 12 Hf, and corners with 6 Hf (Hf–C–Hf 178 to 180°). Through its 5 C, Hf4 shares edges with 8 Hf, and corners with 9 Hf (Hf–C–Hf 93 to 180°). That count leaves out B.", "The formation energy is relative to hcp Hf, α-rhombohedral B and graphite.", "No lower state came from starting with parallel spins.", "Its electrons could fill whole bands, but these overlap the next by at least 1.96 eV."]}, "run_times": {"relaxation_and_ground_state": ["The learned potential PET-MAD, first guess at the structure, which DFT may not use (15 atoms): 17 s on 4 vCPUs (Intel Xeon).", "r²SCAN single point, 2 runs (15 atoms): 21 s (49 k-points, spin-polarised) and 24 s (256 k-points, light settings) on 4 vCPUs (Intel Xeon).", "r²SCAN single point, 3 runs (15 atoms): from 11 s (484 k-points) to 13 s (256 k-points, spin-polarised, light settings) on 16 vCPUs (AMD EPYC), summing to 37 s.", "r²SCAN relaxation, 2 runs (15 atoms): 14 s (240 k-points, 5 steps) and 19 s (484 k-points, 4 steps) on 16 vCPUs (AMD EPYC).", "r²SCAN single point with band energies (15 atoms, 240 k-points, bands at 270 k-points): 44 s on 16 vCPUs (Intel Xeon).", "r²SCAN single point with density of states (15 atoms, 121 k-points, 968-point k-mesh for the density of states): 14 s on 16 vCPUs (AMD EPYC).", "r²SCAN+SOC single point with density of states (15 atoms, 121 k-points, 968-point k-mesh for the density of states): 51 s on 16 vCPUs (AMD EPYC).", "Together these used 52 vCPU-minutes."]}}